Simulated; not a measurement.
{"formula": "MgAg6Zn6", "space_group": "Immm", "property": "relaxed structure and formation energy", "method": {"name": "r²SCAN", "program": "dft", "known_error": "On alloys and other crystals with few anions or none in our tests, it missed measured formation enthalpies by 0.05 eV per atom and volumes by 1.5% on average. Its competing phases and elements may have used any of our builds. Put on one zero, their energies agreed within 0.13 meV per atom in nine of ten, but about one magnetic run in fifty ended in another state."}, "notes": ["A learned potential took the relaxation's first steps, and DFT finished it. No distortion of lower symmetry was looked for, except any that an order of spins or orbitals brings, so the crystal may be unstable against one.", "The hull is built from a list of measured and predicted phases of these elements, in the same method. Most of those were relaxed by a learned potential and then loosely by DFT, which in a few left the potential's cell as it was.", "In our tests the cohesive energies of 22 transition metals missed by 0.4 eV per atom on average, and a compound carries its elements' errors in proportion.", "The states at the Fermi level are averaged over about 0.1 eV.", "A label such as Ag1 counts that element's sites, in the structure's order.", "The formation energy is relative to hcp Mg, fcc Ag and hcp Zn.", "Our list of phases has no other structure of this formula, so none was compared."], "values": {"formation_energy_eV_per_atom": -0.071, "energy_above_hull_meV_per_atom": 8, "cohesive_energy_eV_per_atom": 2.21, "band_gap_eV": 0.0, "states_at_fermi_level_per_eV_per_atom": 0.27, "unenhanced_sommerfeld_coefficient_mJ_per_K2_per_mol_of_atoms": 0.64, "density_g_per_cm3": 8.41, "volume_Å3_per_atom": 16.16, "magnetic_order": "none", "dimensions_of_bonding": 3, "is_polar": false, "nearest_neighbours_Å": {"Zn–Zn": 2.56, "Ag–Zn": 2.69, "Mg–Ag": 3.03}, "neighbours": {"Mg": "8 Ag (4 at 3.03, 2 at 3.06 and 2 at 3.19 Å) and 12 Zn (4 at 3.35 and 8 at 3.45 Å)", "Ag1": "6 Zn (4 at 2.75 and 2 at 2.81 Å), 7 Ag (1 at 2.83, 2 at 2.94 and 4 at 3.24 Å) and 1 Mg at 3.06 Å", "Ag2": "6 Zn (2 at 2.69 and 4 at 2.70 Å), 5 Ag (2 at 2.94, 2 at 3.17 and 1 at 3.25 Å) and 2 Mg at 3.03 Å", "Ag3": "6 Zn (4 at 2.73 and 2 at 2.77 Å), 7 Ag (1 at 2.78, 2 at 3.17 and 4 at 3.24 Å) and 1 Mg at 3.19 Å", "Zn1": "4 Zn at 2.58 Å, 6 Ag (2 at 2.69, 2 at 2.77 and 2 at 2.81 Å) and 2 Mg at 3.35 Å [distorted icosahedron]", "Zn2": "4 Zn (2 at 2.56 and 2 at 2.58 Å), 6 Ag (2 at 2.70, 2 at 2.73 and 2 at 2.75 Å) and 2 Mg at 3.45 Å [distorted icosahedron]"}, "lowest_mixture_of_other_formulas": [{"formula": "Ag6Zn7", "space_group": "R-3m", "share_of_atoms": 0.75, "formation_energy_eV_per_atom": -0.052, "structure_is_from": "Alexandria"}, {"formula": "MgAgZn", "space_group": "Imma", "share_of_atoms": 0.173, "formation_energy_eV_per_atom": -0.17, "structure_is_by_analogy": true}, {"formula": "MgAg3", "space_group": "Cmcm", "share_of_atoms": 0.077, "formation_energy_eV_per_atom": -0.13, "structure_is_by_analogy": true}], "energy_above_that_mixture_meV_per_atom": 8}, "structure": {"cell": {"a": 5.129, "b": 8.943, "c": 9.162}, "sites": [["Mg", "2a", 0, 0, 0], ["Ag", "4g", 0, 0.342, 0], ["Ag", "4h", 0, 0.3186, 0.5], ["Ag", "4i", 0, 0, 0.3484], ["Zn", "4j", 0.5, 0, 0.2345], ["Zn", "8k", 0.25, 0.25, 0.25]], "relaxed_in": "r²SCAN", "before_relaxation": {"source": "a calculated one from the Alexandria database", "space_group": "Immm", "cell": {"a": 5.164, "b": 9.085, "c": 9.306}, "sites": [["Mg", "2a", 0, 0, 0], ["Ag", "4g", 0, 0.3413, 0], ["Ag", "4h", 0, 0.3216, 0.5], ["Ag", "4i", 0, 0, 0.3482], ["Zn", "4j", 0.5, 0, 0.2356], ["Zn", "8k", 0.25, 0.25, 0.25]]}}, "notes_on_the_results": {"notes": ["The relaxed crystal is itself among the listed phases, one from Alexandria.", "No lower state came from starting with parallel spins."]}, "run_times": {"relaxation_and_ground_state": ["The learned potential PET-MAD, first guess at the structure, which DFT may not use (13 atoms): 11 s on 4 vCPUs (Intel Xeon).", "r²SCAN single point, 4 runs (13 atoms): from 9 s (45 k-points, spin-polarised) to 27 s (160 k-points, spin-polarised, light settings) on 4 vCPUs (AMD EPYC), summing to 68 s.", "r²SCAN single point (13 atoms, 500 k-points): 14 s on 16 vCPUs (AMD EPYC).", "r²SCAN relaxation, 2 runs (13 atoms): 9 s (180 k-points, 5 steps) and 16 s (500 k-points, 4 steps) on 16 vCPUs (AMD EPYC).", "r²SCAN single point with band energies (13 atoms, 256 k-points, bands at 228 k-points): 21 s on 16 vCPUs (AMD EPYC).", "Together these used 21 vCPU-minutes."]}}